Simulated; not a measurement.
{"material": "amorphous Si₃₁Se₆₄Te₅", "nominal_atomic_percent": {"Se": 64.0, "Si": 31.0, "Te": 5.0}, "how_its_cells_were_made": "A learned potential (a NEP) cooled 6 melts of about 100 atoms (starting temperature 1200 K) at 0.7 K/ps, under 0.3 GPa, and another, PET-MAD, annealed them. VASP, in r²SCAN+rVV10 without spin, then relaxed each glass's atoms and volume at 0 K. The melts were cooled under a load, which was chosen to bring six trial glasses near their measured densities. So fast a quench leaves more disorder than a real glass has, and the composition may really crystallise or unmix.", "cell": "Number 6 of 6. One cell's values scatter about the glass's.", "atoms_in_the_cell": {"Se": 64, "Si": 31, "Te": 5}, "structure": {"method": "A learned potential's quench, last relaxed in r²SCAN+rVV10 by our DFT code.", "cubic_cell_side_angstrom": 14.823, "positions_angstrom": {"Se": [[12.3, 12.34, 2.69], [1.64, 14.8, 7.11], [7.5, 14.68, 7.24], [13.24, 9.01, 6.9], [3.17, 13.76, 10.58], [9.93, 10.03, 5.92], [5.2, 0.2, 7.77], [1.75, 14.3, 14.77], [3.7, 11.43, 13.63], [14.79, 10.2, 1.61], [9.4, 0.05, 1.98], [8.82, 5.6, 2.91], [13.45, 5.26, 7.2], [14.01, 6.48, 1.01], [1.5, 4.53, 13.77], [8.09, 5.31, 11.9], [13.28, 0.9, 1.44], [0.5, 7.14, 4.37], [3.79, 9.07, 6.21], [14.43, 13.54, 10.11], [8.78, 11.48, 2.69], [3.41, 12.6, 5.28], [10.25, 0.16, 9.55], [1.43, 7.23, 8.0], [10.84, 4.05, 10.14], [10.03, 13.39, 13.11], [11.63, 10.64, 10.94], [9.19, 1.85, 12.83], [6.77, 13.02, 14.72], [6.13, 14.12, 3.45], [6.88, 13.71, 10.82], [12.19, 0.4, 5.04], [10.32, 6.56, 6.25], [2.07, 3.63, 8.07], [0.7, 13.94, 3.5], [14.66, 8.9, 13.16], [13.47, 2.0, 8.5], [0.07, 2.53, 5.19], [5.15, 11.27, 8.74], [3.55, 4.6, 10.94], [2.74, 7.87, 0.63], [10.01, 7.73, 9.57], [1.47, 11.35, 8.04], [3.76, 1.58, 5.03], [6.43, 2.84, 2.78], [11.38, 10.26, 14.63], [6.36, 4.41, 5.9], [11.39, 7.06, 12.64], [6.78, 11.41, 5.64], [7.27, 2.55, 9.69], [10.45, 13.66, 5.44], [3.17, 4.86, 4.03], [14.55, 5.17, 10.69], [9.68, 3.05, 5.14], [7.2, 8.46, 7.81], [4.92, 10.72, 2.3], [7.02, 7.98, 4.36], [13.74, 12.54, 13.49], [1.73, 2.53, 1.91], [12.56, 4.71, 3.7], [12.72, 1.19, 12.17], [3.68, 14.25, 1.4], [1.31, 1.69, 11.36], [11.82, 8.4, 3.3]], "Si": [[10.36, 8.83, 11.57], [0.69, 0.49, 1.67], [4.91, 3.45, 4.42], [13.43, 6.78, 3.15], [2.08, 2.82, 4.11], [10.11, 6.0, 11.05], [10.59, 0.37, 11.8], [8.87, 3.33, 11.09], [4.64, 12.29, 0.54], [0.51, 8.32, 0.42], [10.24, 13.13, 3.21], [7.69, 13.34, 1.91], [11.53, 8.52, 5.53], [7.79, 3.95, 4.19], [1.58, 13.45, 8.97], [7.96, 0.38, 9.42], [0.47, 5.21, 8.55], [0.64, 2.0, 7.36], [13.67, 10.49, 14.48], [13.29, 14.29, 3.23], [5.09, 13.44, 9.41], [14.18, 0.97, 10.43], [1.44, 3.98, 11.58], [10.43, 5.02, 4.35], [3.47, 5.5, 13.07], [8.54, 8.19, 6.02], [14.53, 7.15, 6.53], [6.04, 9.3, 5.99], [5.29, 12.09, 4.06], [3.56, 11.21, 7.08], [11.65, 11.79, 12.95]], "Te": [[5.34, 4.61, 14.52], [6.07, 7.0, 0.85], [8.21, 9.58, 12.7], [3.42, 8.01, 13.01], [8.49, 7.92, 0.08]]}}, "density": {"method": "The volume that VASP's r²SCAN+rVV10 gave after the learned potential's quench.", "known_error": "It was about 4% under the measured density in 32 chalcogenide glasses and films.", "g_per_cm3": 3.35}, "thermal_conductivity": {"method": "Calculated by the harmonic theory of Allen and Feldman, in r²SCAN+rVV10 without spin, by our plane-wave PAW DFT code. That relaxed the cell's atoms again at its volume, to 0.003 eV/Å, and found its force constants by perturbation theory, at 300 eV and Γ. They were interpolated to 4×4×4 wavevectors, with the long-ranged forces of the Born charges. A mode's diffusivity sums its couplings to the others by the heat flux, and we gave that sum's delta function a Gaussian's standard deviation of 0.47 meV, which is four spacings of the lower half of the modes. The modes have Bose–Einstein statistics, and the structure is frozen at every temperature. Anharmonicity, the long free paths of sound waves, any electrons' heat and a film's interfaces are left out.", "known_error": "It usually reads low, and it failed its check on changes. For about 35 chalcogenide glasses and films at room temperature, it gave a median of about 0.75 of the measured value, and 0.6 to 1.15 for eight in ten. Most bulk selenides read about 0.7, as did Ge₂Sb₂Te₅, the best-measured film, while one laboratory's films and two Te-rich glasses mostly read high. It followed the changes among bulk Ge–Ga–Se glasses, but among like tellurides it did worse than assuming none. Other temperatures are unchecked, and many such glasses soften or crystallise below 600 K.", "at_300_k_w_per_m_k": 0.151, "along_x_y_and_z_at_300_k_w_per_m_k": [0.197, 0.156, 0.0993], "by_temperature_w_per_m_k": {"100 K": 0.118, "150 K": 0.132, "200 K": 0.141, "250 K": 0.147, "300 K": 0.151, "400 K": 0.155, "500 K": 0.157, "600 K": 0.158}}, "dielectric_response": {"method": "Perturbation theory in r²SCAN+rVV10 by our DFT code, on one shifted k-point, with the ions' part from the harmonic modes at Γ. One soft mode can dominate that part in a cell.", "known_error": "These weren't checked against measurements, and defect levels in a quenched cell's gap can inflate them. In 99 chalcogenide cells the electronic constant was a median 6% above that of a method in VASP, and the static one 9%.", "electronic_dielectric_constant": 4.67, "static_dielectric_constant": 6.03, "mean_born_charges_e": {"Se": -1.07, "Si": 2.23, "Te": -0.1}}, "run_times": ["r²SCAN+rVV10 relaxation, perturbation theory with a field and Allen–Feldman sums in our DFT code (100 atoms): 1,222 s on 16 vCPUs (AMD EPYC)."]}